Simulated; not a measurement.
{"formula": "Ba3Ca13", "space_group": "Amm2", "property": "plasma frequency and Fermi velocity", "method": {"name": "r²SCAN", "program": "The DFT code and BoltzTraP2 26.3.1", "known_error": "In our tests on 28 metals, its plasma frequencies missed the measured ones by 13% in the median and were mostly too high, most of all in the magnets Fe and FeSn, at 1.7 and 2.6 times the measured."}, "notes": ["BoltzTraP2 interpolated the bands from 870 irreducible k-points. The sums over the Fermi surface are at 300 K, without spin–orbit coupling. The plasma frequency is Drude's, unscreened. All electrons are taken to have one mean free path λ, which isn't calculated. Correlations that make electrons heavier are left out.", "These are the figures of the magnetic order that is given, and can change much with that order."], "caution": "The crystal's structure or ground state is in some doubt; see the notes after the results.", "structure": {"cell": {"a": 10.757, "b": 11.811, "c": 11.837}, "sites": [["Ba", "2a", 0, 0, 0], ["Ba", "4c", 0.2575, 0, 0.2538], ["Ca", "2a", 0, 0, 0.5061], ["Ca", "2b", 0.5, 0, 0.5093], ["Ca", "2b", 0.5, 0, 0.9917], ["Ca", "4c", 0.2529, 0, 0.7468], ["Ca", "4d", 0, 0.244, 0.7501], ["Ca", "4e", 0.5, 0.241, 0.7513], ["Ca", "8f", 0.2566, 0.2457, 0.5017]], "relaxed_in": "r²SCAN", "starting_structure": "a calculated one from the Alexandria database"}, "values": {"plasma_frequency_eV": 1.59, "rms_fermi_velocity_1e5_m_per_s": 2.23, "resistivity_times_mean_free_path_1e-16_ohm_m2": 46.7, "lowest_plasma_frequency_eV": 1.51, "highest_plasma_frequency_eV": 1.64, "resistivity_times_mean_free_path_along_best_axis_1e-16_ohm_m2": 44.4, "resistivity_times_mean_free_path_along_worst_axis_1e-16_ohm_m2": 49.8}, "ground_state": {"method": "r²SCAN", "program": "dft", "energy_above_hull_meV_per_atom": 24, "magnetic_order": "ferromagnetic", "kind_of_order_is_decided_in_this_method": false}, "notes_on_the_results": {"notes": ["The plasma frequency is 1.64 eV along c, 1.62 along b and 1.51 along a, with a root mean square of 1.59.", "The resistivity times λ is 44.4 × 10⁻¹⁶ Ω m² along b, 46.1 along c and 49.8 along a, with a harmonic mean of 46.7.", "The mean plasma frequency is 1.10 eV for the majority spin and 1.15 eV for the minority spin, which add in squares. In these sums the two spins have 0.43 and 0.49 states per eV and atom, with root-mean-square velocities of 2.25 and 2.21 × 10⁵ m/s. With one relaxation time, the current's spin polarisation is 4%, in favour of the minority spin.", "The remaining notes are on the crystal's structure and ground state.", "The magnetic order is undecided, since no order with opposed spins was tried. DFT often gives a metal weak moments that the real one lacks, so this one's may not be real."]}, "run_times": {"this_property": ["r²SCAN single point with band energies, 10 runs (16 atoms, 144 k-points, spin-polarised): from 3.8 min (bands at 60 k-points) to 8.0 min (bands at 320 k-points) on 16 vCPUs (AMD EPYC), summing to 58 min.", "BoltzTraP2, band interpolation and Boltzmann transport, 5 runs (16 atoms): from 3 s (25 bands, 26 irreducible k-points) to 7 s (27 bands, 870 irreducible k-points) on 4 vCPUs (Intel Xeon), summing to 20 s.", "Together these used 16 vCPU-hours."]}}